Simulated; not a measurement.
{"material": "amorphous Al₉₅Si₅ oxynitride with 23% N", "nominal_atomic_percent": {"Al": 40.12, "N": 13.29, "O": 44.48, "Si": 2.11}, "how_its_cells_were_made": "The learned potential PET-MAD-S 1.6 cooled 6 melts of about 98 atoms (starting temperature 3500 to 4300 K) at 78 to 94 K/ps, with its pressure corrected to DFT's, to 45% of their starting temperature, and then to 300 K in a few ps. VASP, in r²SCAN+rVV10 without spin, then relaxed each glass's atoms and volume at 0 K. Springs kept the hot anions from pairing. So fast a quench leaves more disorder than a real glass has, and the composition may really crystallise or unmix.", "cells": 6, "density": {"method": "The volume that VASP's r²SCAN+rVV10 gave after the learned potential's quench.", "known_error": "It was 4% from the measured density (root mean square) in 45 oxide glasses and dense films.", "g_per_cm3": 3.1}, "thermal_conductivity": {"method": "Calculated by the harmonic theory of Allen and Feldman, in r²SCAN+rVV10 without spin, by our plane-wave PAW DFT code. That relaxed each cell's atoms again at its volume, to 0.003 eV/Å, and found its force constants by perturbation theory, at 500 eV and Γ. They were interpolated to 4×4×4 wavevectors, with the long-ranged forces of the Born charges. A mode's diffusivity sums its couplings to the others by the heat flux, and we gave that sum's delta function a Gaussian's standard deviation of 1.6 meV, which is four spacings of the lower half of the modes. The modes have Bose–Einstein statistics, and the structure is frozen at every temperature. Anharmonicity, the long free paths of sound waves, any electrons' heat and a film's interfaces are left out.", "known_error": "It usually reads low, and it failed its check on films. For about 55 bulk oxide glasses at room temperature, it gave a median 0.8 of the measured value, and 0.65 to 1.1 for eight in ten. About a quarter of those were measured as diffusivities, which we multiplied by our own heat capacities. For 19 oxide and nitride films the median was 0.8 too, but that range was 0.5 to 1.6, and it predicted the changes between one laboratory's films no better than assuming none. In–Zn and In–Ga–Zn oxides read 0.45 to 0.75, and no oxide of Hf or Zr could be checked. Other temperatures are nearly unchecked, and the cold values can be much lower still, as Si₃N₄'s was at 100 K.", "numerical_tests": "In tests on three to fourteen oxide cells each, other k-points, a higher cutoff or HSE06 moved the value at 300 K by under 2%. Twice the atoms moved Al₂O₃'s by 2%, and SiO₂'s by −1 ± 8%. VASP's force constants, with our own sum, agreed within 3% in two cells.", "cautions": ["Some of these results are doubtful; see the notes after them."], "at_300_k_w_per_m_k": 1.52, "its_standard_error_over_the_cells": 0.02, "by_cell_at_300_k_w_per_m_k": {"1": 1.54, "2": 1.48, "3": 1.51, "4": 1.49, "5": 1.52, "6": 1.59}, "thermal_diffusivity_at_300_k_mm2_per_s": 0.634, "by_temperature_w_per_m_k": {"100 K": 0.573, "150 K": 0.916, "200 K": 1.18, "250 K": 1.38, "300 K": 1.52, "400 K": 1.71, "500 K": 1.81, "600 K": 1.88}, "notes_on_the_results": {"cautions": ["In cells 1, 2, 4, 5 and 6, halving or doubling the Gaussian changes the value at 100 K by 11 to 18%."]}}, "minimum_thermal_conductivity": {"method": "Cahill and Pohl's formula, for comparison, with the speeds of sound from Voigt's averages of VASP's r²SCAN+rVV10 elastic constants. For those a learned potential proposed how the ions follow a strain.", "known_error": "For about 75 oxides and nitrides, the value at 300 K was a median 1.0 times the measured one, and 0.7 to 1.6 for eight in ten. Such cells' Young's moduli average about a fifth under the measured ones, so the speeds are probably a tenth low.", "longitudinal_and_transverse_speeds_km_per_s": [8.34, 4.7], "at_300_k_w_per_m_k": 1.5, "at_high_temperature_w_per_m_k": 2.0}, "thermodynamics": {"method": "Our harmonic sums over the same r²SCAN+rVV10 modes of our DFT code, at constant volume.", "known_error": "They weren't checked against measurements. They leave out anharmonicity, expansion, the glass transition and the configurational entropy.", "heat_capacity_j_per_g_k": {"100 K": 0.212, "150 K": 0.384, "200 K": 0.54, "250 K": 0.67, "300 K": 0.774, "400 K": 0.92, "500 K": 1.01, "600 K": 1.07}, "vibrational_entropy_at_300_k_j_per_k_and_mole_of_atoms": 12.7, "zero_point_energy_mev_per_atom": 93.0}, "vibrations": {"method": "Our sums over the same harmonic r²SCAN+rVV10 modes and Allen–Feldman diffusivities of our DFT code, with the cells pooled. A participation ratio is 1 where all atoms share a mode's energy equally.", "known_error": "They weren't checked against measurements. In four cells of various glasses, VASP's wavenumbers agreed within about 5 cm⁻¹ (root mean square). So small a cell describes the lowest band poorly, and overstates a localised mode's participation ratio.", "columns": ["per cent of the modes", "their mean diffusivity in mm²/s", "per cent of the conductivity at 300 K", "their mean participation ratio at Γ", "per cent of the infrared intensity at Γ, by the Born charges of every cell"], "by_wavenumber_per_cm": {"0 to 100": [1.8, 1.776, 7.9, 0.25, 0.4], "100 to 200": [9.9, 0.866, 20.5, 0.48, 2.1], "200 to 300": [14.5, 0.746, 23.8, 0.49, 4.1], "300 to 400": [14.2, 0.672, 18.9, 0.49, 7.4], "400 to 500": [11.7, 0.58, 11.7, 0.49, 9.1], "500 to 600": [11.9, 0.449, 7.7, 0.43, 14.1], "600 to 700": [11.6, 0.332, 4.6, 0.38, 22.5], "700 to 800": [10.2, 0.261, 2.5, 0.29, 21.0], "800 to 900": [8.4, 0.276, 1.7, 0.23, 12.0], "900 to 1000": [4.4, 0.258, 0.6, 0.14, 4.6], "1000 to 1100": [0.8, 0.073, 0.0, 0.03, 1.3], "1100 to 1200": [0.5, 0.085, 0.0, 0.03, 1.1], "1200 to 1300": [0.1, 0.053, 0.0, 0.02, 0.4]}}, "dielectric_response": {"method": "Perturbation theory in r²SCAN+rVV10 by our DFT code, on a shifted 2×2×2 mesh, with the ions' part from the harmonic modes at Γ. One soft mode can dominate that part in a cell, so these are medians over every cell.", "known_error": "These weren't themselves checked against measurements. In 356 oxide cells both constants were a median 2% above those of a method in VASP, whose static constant erred by about 25% against measured oxides. That one was 1.6 to 1.8 times too high for five of nine films with much La or Zr, and only 0.4 to 0.6 of the four highest measured constants, those of Nb₂O₅, SrTa₂O₆, LaLuO₃ and a bismuth borate.", "electronic_dielectric_constant": 3.11, "static_dielectric_constant": 9.06, "mean_born_charges_e": {"Al": 2.71, "N": -2.2, "O": -1.93, "Si": 3.05}}, "run_times": ["r²SCAN+rVV10 relaxation, perturbation theory with a field and Allen–Feldman sums in our DFT code, 6 runs (97 to 102 atoms): 275 to 371 s each on 16 vCPUs (AMD EPYC)."]}